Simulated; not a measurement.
{"formula": "MgCd4Se5", "space_group": "R3m", "property": "electric field gradients and quadrupole couplings", "method": {"name": "r²SCAN+rVV10", "program": "dft", "known_error": "In our tests on 74 crystals, 83 quadrupole couplings of various elements lay typically 10% from the measured ones, and within 25% four times in five, though small ones can be far off."}, "notes": ["The gradients are for atoms at rest. Vzz is the tensor's principal value of largest size. A coupling is the size of eQVzz/h, for the isotope's tabulated quadrupole moment Q (Stone, IAEA, INDC(NDS)-0833, 2021). A site's number counts its element's sites in the structure's order.", "The remaining notes are on the crystal's structure and ground state.", "The gap in r²SCAN+rVV10 is typically 20 to 30% too narrow, by our tests."], "values": {"sites": {"Mg": {"Vzz_1e21_V_per_m2": 0.051, "asymmetry": 0.0, "Vzz_axis": "along c (towards a neighbouring Se)", "isotope": "25Mg", "quadrupole_coupling_size_MHz": 0.247, "highest_NQR_line_MHz": 0.074}, "Cd1": {"Vzz_1e21_V_per_m2": 0.103, "asymmetry": 0.0}, "Cd2": {"Vzz_1e21_V_per_m2": -0.27, "asymmetry": 0.0}, "Cd3": {"Vzz_1e21_V_per_m2": -0.131, "asymmetry": 0.0}, "Cd4": {"Vzz_1e21_V_per_m2": 0.1, "asymmetry": 0.0}, "Se1": {"Vzz_1e21_V_per_m2": 0.62, "asymmetry": 0.0}, "Se2": {"Vzz_1e21_V_per_m2": 5.84, "asymmetry": 0.0}, "Se3": {"Vzz_1e21_V_per_m2": 0.62, "asymmetry": 0.0}, "Se4": {"Vzz_1e21_V_per_m2": 0.6, "asymmetry": 0.0}, "Se5": {"Vzz_1e21_V_per_m2": -6.66, "asymmetry": 0.0}}}, "structure": {"cell": {"a": 4.291, "c": 52.52}, "sites": [["Mg", "3a", 0, 0, 0], ["Cd", "3a", 0, 0, 0.1998], ["Cd", "3a", 0, 0, 0.3981], ["Cd", "3a", 0, 0, 0.6005], ["Cd", "3a", 0, 0, 0.7991], ["Se", "3a", 0, 0, 0.1495], ["Se", "3a", 0, 0, 0.3477], ["Se", "3a", 0, 0, 0.5503], ["Se", "3a", 0, 0, 0.7488], ["Se", "3a", 0, 0, 0.9512]], "relaxed_in": "r²SCAN+rVV10", "starting_structure": "a calculated one from the Alexandria database"}, "ground_state": {"method": "r²SCAN+rVV10", "program": "dft", "energy_above_hull_meV_per_atom": 7, "magnetic_order": "none"}, "run_times": {"this_property": ["r²SCAN+rVV10 single point with electric field gradients (10 atoms, 169 k-points): 38 s on 4 vCPUs (Intel Xeon)."]}}